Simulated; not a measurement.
{"formula": "Zr2Co2Ga", "space_group": "Immm", "property": "plasma frequency and Fermi velocity", "method": {"name": "r²SCAN", "program": "The DFT code and BoltzTraP2 26.3.1", "known_error": "In our tests on 28 metals, its plasma frequencies missed the measured ones by 13% in the median and were mostly too high, most of all in the magnets Fe and FeSn, at 1.7 and 2.6 times the measured."}, "notes": ["BoltzTraP2 interpolated the bands from 476 irreducible k-points. The sums over the Fermi surface are at 300 K, without spin–orbit coupling. The plasma frequency is Drude's, unscreened. All electrons are taken to have one mean free path λ, which isn't calculated. Correlations that make electrons heavier are left out.", "These are the figures of the magnetic order that is given, and can change much with that order.", "The remaining notes are on the crystal's structure and ground state.", "r²SCAN puts the magnetic metals Cr, Fe and Co too low in energy beside many of their compounds, so one that has been made can seem unstable, most of all where that element is among its competing phases.", "r²SCAN can give a metal moments that are too large, or that the real one lacks, and can choose the wrong order."], "caution": "The crystal's structure or ground state is in some doubt; see the notes after the results.", "values": {"plasma_frequency_eV": 3.81, "rms_fermi_velocity_1e5_m_per_s": 3.67, "resistivity_times_mean_free_path_1e-16_ohm_m2": 13.6, "lowest_plasma_frequency_eV": 2.94, "highest_plasma_frequency_eV": 4.37, "resistivity_times_mean_free_path_along_best_axis_1e-16_ohm_m2": 10.9, "resistivity_times_mean_free_path_along_worst_axis_1e-16_ohm_m2": 20.5, "spin_polarisation_of_current_percent": 30}, "structure": {"cell": {"a": 4.052, "b": 5.136, "c": 7.68}, "sites": [["Zr", "4i", 0, 0, 0.2919], ["Co", "4g", 0, 0.2823, 0], ["Ga", "2b", 0, 0.5, 0.5]], "relaxed_in": "r²SCAN", "starting_structure": "a calculated one from the Alexandria database"}, "ground_state": {"method": "r²SCAN", "program": "dft", "energy_above_hull_meV_per_atom": 52, "magnetic_order": "ferromagnetic"}, "notes_on_the_results": {"notes": ["The plasma frequency is 4.37 eV along a, 3.96 along c and 2.94 along b, with a root mean square of 3.81.", "The resistivity times λ is 10.9 × 10⁻¹⁶ Ω m² along a, 12.5 along c and 20.5 along b, with a harmonic mean of 13.6.", "The mean plasma frequency is 3.07 eV for the majority spin and 2.25 eV for the minority spin, which add in squares. In these sums the two spins have 0.40 and 0.25 states per eV and atom, with root-mean-square velocities of 3.78 and 3.50 × 10⁵ m/s. With one relaxation time, the current's spin polarisation is 30%, in favour of the majority spin.", "The remaining notes are on the crystal's structure and ground state.", "Learned potentials relaxed some other structures of this formula and put them higher, and DFT didn't calculate them, so one may still be lower."]}, "run_times": {"this_property": ["r²SCAN single point with band energies, 3 runs (5 atoms, 1,440 k-points, spin-polarised): from 13 s (bands at 152 k-points) to 20 s (bands at 320 k-points) on 16 vCPUs (AMD EPYC), summing to 51 s.", "BoltzTraP2, band interpolation and Boltzmann transport, 2 runs (5 atoms, 9 bands): 7 s (152 irreducible k-points) and 8 s (476 irreducible k-points) on 4 vCPUs (AMD EPYC).", "Together these used 15 vCPU-minutes."]}}